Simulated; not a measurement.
{"defect": "interstitial H", "place": "0.9 Å from the electrode's outer plane at interface 1", "stack": "monoclinic HfO₂(001) between TiN(111) electrodes", "series": ["Interstitial H, in a stack of monoclinic HfO₂(001) between TiN(111) electrodes, by its depth", "Interstitials at interface 1, in a stack of monoclinic HfO₂(001) between TiN(111) electrodes, by the element", "Interstitial H at the interface, for monoclinic HfO₂ between electrodes, by the electrode"], "model": "The clean cell has 356 atoms and an area of 159 Å², with sides of 15.3 and 10.4 Å. It repeats the electrode and the oxide with no vacuum, so it's a shorted capacitor with two interfaces, whose outer planes of metal are 18.3 Å apart. The electrode is 7 atomic planes of rock-salt TiN(111), ending in Ti. It's strained by +2.5% and 0.0% in the plane, to fit the oxide, which has r²SCAN's lattice. The oxide has its exact formula, with no further oxygen for the electrode. From interface 1 to 2, its planes of 12 cations have 12, 24, 24, 24, 24, 24 and 12 O atoms before, between and after them. The learned potential PET-MAD annealed its faces from 2200 K, with springs that kept the electrode whole and the layers from mixing. r²SCAN took the lowest of 3 such stacks, tried 28 local disturbances on it (none of the last round lowered it by over 0.06 eV), and relaxed its atoms and period. It is one model, and a real interface has many structures.", "method": "Plane-wave PAW DFT, with waves that fade out about a cutoff of 510 eV and end at 561, a shifted 2×2×1 k-mesh and 0.2 eV of Gaussian smearing, extrapolated to none. The meta-GGA r²SCAN relaxed all the atoms. The screened hybrid HSE06, the meta-GGA LAK and the GGA PBEsol are single points on its structures. Each functional's last run had a search for lower electronic states, and a free spin unless a note says otherwise. A hybrid gives the oxide the widest gap of these, and is the least suited to the metal. The learned potential PET-MAD tried it in 14 voids of this region, and relaxed 28 more starts around the best. r²SCAN relaxed 5 of the resulting forms. Before r²SCAN's lowest form was chosen, another learned potential relaxed 64 distortions of the best so far, and r²SCAN relaxed 3 of the new forms that it gave. The lattice is the clean stack's. Every formation energy includes r²SCAN's step to a 4×4×1 mesh, which is −0.00 eV. The oxide's band edges are its bulk's in the same functional, lined up by the potential at its inner atoms. The cell is neutral, so any charge on the defect comes from the electrodes, whose Fermi level sets it. Every value is for this cell's 6.3 × 10¹³ defects per cm², with no correction to a lone defect. Inside the oxide that density favours smaller charges, lowers a positive defect's levels and raises a negative one's. No value has vibrations or temperature.", "known_errors": "Against 10 measured barriers for electrons, in stacks with stoichiometric interfaces, HSE06 was 1.34 eV off on average (42% of their size), mostly too low. That failed our check, as it did no better between like cases than predicting no change. Against 8 measured barriers for electrons, in stacks with oxidised interfaces, HSE06 was 0.80 eV off on average (25% of their size), mostly too low. That failed our check, as it did no better between like cases than predicting no change. A defect's shift of the barrier had the measured sign in 9 of 9 cases in HSE06, as a median over sites, though 7 of those medians were under 0.1 eV. No formation energy or size of a shift was checked. Where this model's barriers differ from a real gate's, a defect inside the oxide can take another charge there, and its energy differs by about its charge times that. In r²SCAN, doubling the cell's area (at one k-point) lowered the formation energies of charged defects inside the oxide by 0.07 to 0.21 eV in HfO₂ (four cases, averaging 3.5% of their mean size) and by 0.4 to 0.5 eV in SiO₂ (three, 23%). It moved two in amorphous Al₂O₃ by −0.1 and +0.7 eV, the second of which had rebuilt the small cell's glass, and two at an interface by up to 0.06 eV. A harder search, from other random starts, agreed within 0.02 eV in 22 of 23 sampled cases, and lowered one O vacancy in a glass by 1.4 eV (23%). Both used only PET-MAD. Further starts from another learned potential lowered 5 of 50 cases by over 0.1 eV, by a median of 0.4 eV (19%) and up to 4.8, and the method says whether this case had those. No search annealed, so a lower form can still be missed, above all in a glass.", "notes": ["In PBEsol the oxide's inner atoms hold a little charge at the Fermi level, in the tails of the electrode's states or in states of their own.", "HSE06 gave no result. It ran out of memory or crashed, on the largest machine too."], "conventions": "A formation energy exchanges atoms with H₂ molecules. Edges and peaks count from the Fermi level, and the near atoms' places from the defect, with z rising through the oxide from interface 1 to 2. The barrier runs from the Fermi level to the oxide's conduction edge. The bands' shift fades towards a far electrode because the two are shorted. The barrier's shift follows that of the bands back to the nearer interface, and a positive one raises the electrode's effective work function.", "formation_energy_eV": {"LAK": -0.63, "r²SCAN": -0.67, "PBEsol": -0.74}, "electron_barrier_of_the_clean_interface_eV": {"LAK": 0.58, "r²SCAN": 0.5, "PBEsol": 0.34}, "shift_of_that_barrier_eV": {"LAK": -0.01, "r²SCAN": -0.01, "PBEsol": -0.01}, "agreement_of_the_functionals": {"formation_energy": "the same sign in all, with a spread of 0.11 eV, or 16% of its mean size", "shift_of_the_barrier": "within 0.02 eV of zero in all, with a spread of 0.00 eV"}, "relaxed_structure": {"r²SCAN": {"bonds_angstrom": {"H357": {"Ti135": 1.95, "Ti139": 1.96, "Ti136": 2.08}}, "largest_move_of_a_host_atom_angstrom": {"within 5 Å": 0.05, "beyond": 0.02}, "near_atoms_angstrom": {"H357": [0.0, 0.0, 0.0], "Ti135": [-1.57, -0.7, -0.92], "Ti139": [1.56, -0.7, -0.97], "Ti136": [-0.03, 1.92, -0.78], "O149": [0.14, 2.01, 1.27], "O167": [-0.43, -0.53, 2.33], "Hf155": [-1.55, 1.03, 1.66], "N114": [-0.02, -1.59, -2.02], "N119": [1.47, 1.04, -2.02], "Hf162": [1.21, -1.6, 1.85], "N115": [-1.55, 1.0, -2.03], "O141": [2.93, 0.17, 0.39], "O143": [-3.11, -0.01, 0.51], "Ti97": [-0.03, 0.16, -3.21], "Ti134": [-0.03, -3.26, -0.78], "O150": [0.16, -3.18, 1.24], "Ti140": [3.04, 1.82, -0.95]}}}, "other_minima_without_the_electronic_search": {"r²SCAN": [{"eV_higher": 0.09, "bonded_to": "two Hf and two Ti"}, {"eV_higher": 0.4, "bonded_to": "three Ti and one Hf"}, {"eV_higher": 0.82, "bonded_to": "two Ti and one Hf"}]}, "electrons": {"LAK": {"oxide_edges_nearest_the_defect_in_the_clean_stack_eV": {"valence": -4.22, "conduction": 0.58}, "bader_electrons_gained_by_the_electrode": -0.56, "bader_charges": {"H357": -0.74, "Ti135": 1.58, "Ti139": 1.28, "Ti136": 1.58}, "their_changes_from_the_clean_stack": {"Ti135": 0.23, "Ti139": 0.16, "Ti136": 0.1}, "spin_on_the_near_atoms_muB": 0.06, "shift_of_the_oxide's_bands_eV_by_distance_from_that_interface": {"4 Å": -0.01, "7 Å": -0.01, "9 Å": 0.0, "12 Å": 0.0, "14 Å": 0.0}}, "r²SCAN": {"oxide_edges_nearest_the_defect_in_the_clean_stack_eV": {"valence": -4.09, "conduction": 0.5}, "bader_electrons_gained_by_the_electrode": -0.52, "bader_charges": {"H357": -0.7, "Ti135": 1.51, "Ti139": 1.27, "Ti136": 1.51}, "their_changes_from_the_clean_stack": {"Ti135": 0.21, "Ti139": 0.14, "Ti136": 0.1}, "spin_on_the_near_atoms_muB": 0.01, "shift_of_the_oxide's_bands_eV_by_distance_from_that_interface": {"4 Å": -0.01, "7 Å": -0.01, "9 Å": 0.0, "12 Å": 0.0, "14 Å": 0.0}}, "PBEsol": {"oxide_edges_nearest_the_defect_in_the_clean_stack_eV": {"valence": -3.63, "conduction": 0.34}, "bader_electrons_gained_by_the_electrode": -0.46, "bader_charges": {"H357": -0.64, "Ti135": 1.42, "Ti139": 1.23, "Ti136": 1.41}, "their_changes_from_the_clean_stack": {"Ti135": 0.18, "Ti139": 0.12, "Ti136": 0.09}, "spin_on_the_near_atoms_muB": 0.0, "shift_of_the_oxide's_bands_eV_by_distance_from_that_interface": {"4 Å": -0.01, "7 Å": -0.01, "9 Å": 0.0, "12 Å": 0.0, "14 Å": 0.0}}}, "run_times": ["survey of an interstitial's places with the learned potential PET-MAD (357 atoms): 119 s on 16 vCPUs (AMD EPYC).", "search of the defect's forms with the learned potential PET-MAD (357 atoms): 588 s on 16 vCPUs (AMD EPYC).", "relaxation with r²SCAN, 9 runs (356 to 357 atoms): 173 to 2,838 s each on 32 vCPUs (AMD EPYC, Intel Xeon).", "single point with r²SCAN, 2 runs (356 to 357 atoms): 2,931 to 3,589 s each on 32 vCPUs (AMD EPYC).", "relaxations with a learned potential, and not DFT (357 atoms): 13 s on one shared H100.", "single point with r²SCAN (356 atoms): 140 s on one H200.", "run in the DFT code that needed a larger machine, 2 runs (357 atoms): 1,417 to 20,425 s each on 60 vCPUs (Intel Xeon).", "single point with r²SCAN (357 atoms): 2,525 s on 60 vCPUs (AMD EPYC).", "single point with HSE06 (356 atoms): 3,213 s on one H200.", "single point with HSE06, with no result as it ran out of memory: 990 s on one H100.", "single point with LAK, 2 runs (356 to 357 atoms): 3,915 to 10,682 s each on 32 vCPUs (AMD EPYC, Intel Xeon).", "single point with PBEsol, 2 runs (356 to 357 atoms): 675 to 1,713 s each on 32 vCPUs (AMD EPYC, Intel Xeon)."]}